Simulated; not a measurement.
{"formula": "ScZn", "space_group": "Pm-3m", "property": "Bader charges", "method": {"name": "r²SCAN, with Bader's analysis of the density", "program": "our DFT code", "known_error": "In our tests on over 100 crystals, our DFT code's and VASP's mean charges of an element differed by 0.01 e in the median, and by about 0.3 e at most, in perchlorates, where our DFT code's match a calculation with all the electrons."}, "notes": ["A Bader charge is not an oxidation state: in a salt it's usually smaller, and in an alloy it also counts how the atoms share the space.", "Our own script averages the atoms' charges, and gives any maximum of the density on a bond between two like atoms of a non-metal or metalloid to those atoms.", "Electrons between the atoms, as in an electride, count as an atom's unless the density has a maximum there."], "values": {"mean_charges_e": {"Sc": 1.45, "Zn": -1.45}, "mean_basin_volumes_Å3": {"Sc": 12.3, "Zn": 24.6}}, "structure": {"cell": {"a": 3.33}, "sites": [["Sc", "1a", 0, 0, 0], ["Zn", "1b", 0.5, 0.5, 0.5]], "relaxed_in": "r²SCAN", "starting_structure": "a measured one from the Crystallography Open Database"}, "ground_state": {"method": "r²SCAN", "program": "our DFT code", "energy_above_hull_meV_per_atom": 0, "magnetic_order": "none"}, "run_times": {"this_property": ["Our DFT code, r²SCAN single point with Bader charges (2 atoms, 5,488 k-points): 5 s on 4 vCPUs (Intel Xeon)."]}}